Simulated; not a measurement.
{"film": "amorphous In–Ga–Zn oxide (In:Ga:Zn = 2:3:1)", "defect": "an oxygen vacancy", "method": "Plane-wave PAW DFT in VASP 6.6.1, with the potentials In_d, Ga_d_GW, Zn, O and H, at 450 eV, in a periodic amorphous cell of about 72 metal atoms, made self-consistent at the one k-point (¼, ¼, ¼). Each run begins with a rough one in PBEsol, which in a charged cell gives a BRMIX warning, as it starts from neutral atoms. Every run is a single point at a structure that r²SCAN relaxed in our DFT code, in a cell that a learned potential had quenched. A defect's structure is a minimum from a search about one site. It needn't be the lowest there, nor its charge the stable one. The cell has one defect for about 100 O, and a uniform background cancels any charge. Its O are matched to the perfect film's by the least movement, which also names any vacant site, and a distance from the defect is from the nearest of that site and its H. r²SCAN and LAK are meta-GGAs, and HSE06 is a screened hybrid. A quadrupole coupling, as NMR sees it, is C_Q = eQV_zz/h, where V_zz is the largest principal value in size of the electric field gradient at the nucleus, with the atoms at rest and no spin. η is that tensor's asymmetry, from 0 to 1, and near 1 the sign of C_Q means little. Q is 2.85783 for ²H, −25.58 for ¹⁷O, 772 for ¹¹⁵In, 107 for ⁷¹Ga and 122 for ⁶⁷Zn, in mb (Pyykkö, Mol. Phys. 116, 1328, 2018), the last good to 8%. The cores are frozen, so their polarisation is left out. The atoms described are any H, any hydroxyl's O, the nearest metal to any H on metal and, where electrons are trapped, the nearby metal or pair of metals whose spheres gain most s electrons in r²SCAN. Beside an H, those must also match the metals that hold the electrons in our DFT code. If that leaves no O or no metal, the most changed one is added, which is that within 4 Å whose 1s level the defect moves most, up or down. In, Ga and Zn count as bonded to O within 2.65, 2.35 and 2.5 Å, and to H within 2.45, 2.2 and 2.25, and H to O within 1.3.", "film's_making": "The film is modelled by 8 cubic, periodic and stoichiometric cells of 174 atoms, with no surface and no hydrogen of their own. A learned potential cooled each from a melt, at 10 K/ps from 1,900 to 700 K, at no pressure. r²SCAN relaxed the cells to zero pressure, though a cube keeps a shear stress of about 1 GPa, and aged them: it put a vacancy (neutral, and +2) or a proton at each O, or a hydride beside each metal atom, relaxed, undid that and relaxed again, and kept any form that was over 0.04 eV lower with no O–O or metal–metal bond. A wider search can still find lower ones. A sputtered or ALD film isn't made so, and its structure may differ.", "known_errors": "Against PySCF's r²SCAN with all electrons in 11 small molecules, the gradients at In, Ga and Zn were on average 10 to 12% too small with the usual potentials, and 2 to 4% with semicore ones, which free the next s and p shells. With either they were about 4% too small at O, and 3% too large at H. In four cells of amorphous InGaZnO₄, semicore potentials raised In's by 10%, Ga's by 9% and Zn's by 4%. No value here is corrected for that. In five defects' cells with the usual potentials, a cutoff of 600 eV or four k-points moved an element's in r²SCAN by under 1% on average. No larger cell was tried, and no second code has repeated a film.", "lab_check": "Against seven measured couplings of Zn, Ga and O in crystalline oxides and hydroxides, r²SCAN's median miss was 20%, which misses our bar of 15%, LAK's 20% and HSE06's 18%. r²SCAN's were 20 to 26% too small at three Ga, 43% at the one Zn, and up to 17% too large at three O. With semicore potentials, which we tried afterwards, its median miss was 18%. We found none at In or H, or in a film.", "series": "Quadrupole couplings: oxygen vacancies in amorphous In–Ga–Zn oxide (In:Ga:Zn = 2:3:1)", "cell": {"name": "cell 3, site 169", "atoms_with_no_defect": "In24 Ga36 Zn12 O102", "side_Å": 12.95, "film's_density_g/cm³": 5.81}, "charge": "+2", "metals_about_the_vacant_site_in_the_perfect_film": "InGa2", "atoms_within_4_Å_of_the_defect_or_described_below,_by_their_numbers_in_this_cell,_xyz_in_Å": "the vacant site: 0.00 0.00 0.00; O 172: 0.04 1.06 -1.03; Ga 54: -0.85 -0.44 -1.68; In 9: -0.21 -1.47 1.33; Ga 42: -0.84 1.94 0.42; O 152: -1.59 -1.53 -0.41; O 161: 0.92 -0.03 2.39; O 147: -2.45 0.99 0.19; O 111: 1.28 -2.47 0.14; In 12: 2.03 1.73 -1.21; O 151: 0.79 2.63 1.06; O 107: 0.27 -1.56 -2.69; O 115: 2.86 -0.31 -1.48; O 160: -2.05 -0.68 2.59; Ga 45: -3.31 -0.18 1.29; In 3: 2.13 -2.22 -1.80; O 158: -1.93 0.13 -3.07; In 17: 2.38 1.62 2.31; O 119: 3.40 1.52 0.40; O 155: -1.73 3.51 0.00; O 89: -1.11 -3.24 1.97", "about_this_form": ["The film doesn't go back once this defect is undone, so its changes include a lasting rearrangement."], "nuclei": [{"nucleus": "¹⁷O of atom 172", "is": "the most changed O within 4 Å", "neighbours_(and_how_many_O_each_metal_has)": "Ga at 1.86 Å (4 O), Ga at 1.91 Å (4 O), In at 2.10 Å (5 O)", "from_the_defect_Å": 1.48, "in_the_perfect_film": "Ga at 1.96 Å (5 O), In at 2.10 Å (6 O), In at 2.28 Å (6 O), In at 2.37 Å (6 O)", "moved_from_there_Å": 1.13, "in_the_perfect_film_in_r²SCAN": {"C_Q_MHz": 2.53, "η": 0.59}, "C_Q_MHz": {"r²SCAN": 4.25, "LAK": 3.93, "HSE06": 4.53}, "η": {"r²SCAN": 0.42, "LAK": 0.41, "HSE06": 0.43}}, {"nucleus": "⁷¹Ga of atom 42", "is": "the most changed metal within 4 Å", "neighbours": "O at 1.85, 1.88, 1.89 and 1.91 Å; nearest metal Zn at 2.93 Å", "from_the_defect_Å": 2.15, "in_the_perfect_film": "O at 1.89, 1.94, 1.96, 1.97 and 1.99 Å; nearest metal Ga at 2.91 Å", "moved_from_there_Å": 0.31, "in_the_perfect_film_in_r²SCAN": {"C_Q_MHz": 22.8, "η": 0.83}, "C_Q_MHz": {"r²SCAN": 29.6, "LAK": 29.8, "HSE06": 30.7}, "η": {"r²SCAN": 0.38, "LAK": 0.39, "HSE06": 0.4}}], "other_atoms_within_4_Å": {"columns": "the atom (and its neighbours), its distance from the defect in Å, C_Q in MHz in the perfect film in r²SCAN, the same here in r²SCAN, LAK and HSE06, and η here in r²SCAN", "rows": ["Ga 54 (4 O) 1.93 -17.4 -13.1 -13.0 -13.7 0.61", "In 9 (5 O, was 4 O) 1.99 -264 201 200 211 0.91", "O 152 (In2Ga) 2.24 -4.04 6.58 6.30 6.78 0.17", "O 161 (In3) 2.57 5.79 6.64 6.20 6.94 0.59", "O 147 (Ga2Zn) 2.65 -4.25 5.60 5.41 5.69 0.81", "O 111 (In3, was In3Ga) 2.78 -2.29 3.58 3.39 3.77 0.71", "In 12 (5 O, was 6 O) 2.92 -196 -91 -89 -96 0.83", "O 151 (InGa2, was In2Ga2) 2.95 3.86 4.30 4.12 4.44 0.70", "O 107 (In2GaZn) 3.13 2.32 3.03 2.83 3.19 0.28", "O 115 (In3Zn) 3.23 -1.76 1.50 1.37 -1.64 0.92", "O 160 (In2Ga2, was InGa2) 3.37 -3.13 -2.68 -2.56 -2.76 0.75", "Ga 45 (4 O) 3.56 -16.1 -15.3 -15.4 -15.9 0.70", "In 3 (6 O) 3.57 -86 44 44 46 0.58", "O 158 (InGaZn) 3.63 4.69 4.84 4.57 4.97 0.07", "In 17 (6 O) 3.69 -143 94 93 99 0.90", "O 119 (In2Zn2) 3.74 -1.91 -1.98 -1.92 -2.01 0.84", "O 155 (In2GaZn) 3.91 3.03 3.10 3.01 3.22 0.22", "O 89 (In2Ga) 3.95 3.58 3.06 2.88 3.18 0.41"]}, "run_times": ["r²SCAN ground state, with core levels and field gradients, in VASP, 2 runs (173 to 174 atoms): 784 to 808 s each on 16 vCPUs (AMD EPYC).", "LAK ground state, with core levels and field gradients, in VASP (173 atoms): 927 s on 16 vCPUs (Intel Xeon).", "HSE06 ground state, with core levels and field gradients, in VASP (173 atoms): 3,912 s on 16 vCPUs (AMD EPYC)."]}